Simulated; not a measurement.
{"formula": "K2Cu(SeO4)2·6H2O", "space_group": "P2_1/c", "property": "band gap and magnetic moments under pressure", "method": {"name": "r²SCAN, from cells of slightly less and more volume with the shape and atoms relaxed, at 0 K", "program": "dft", "known_error": "In our tests of r²SCAN on nine mostly stiff crystals without moments, the gap's dE/d ln V was on average 1.0 eV from the measured one and its dE/dP 7 meV per GPa, though a soft crystal's error per GPa can be many times that, and those tests say nothing of a magnet's slopes."}, "notes": ["The remaining notes are on the crystal's structure and ground state.", "r²SCAN can choose the wrong magnetic order, or give one to a crystal that really has none."], "caution": "The crystal's structure or ground state is in some doubt; see the notes after the results.", "structure": {"cell": {"a": 6.344, "b": 12.225, "c": 9.08, "beta": 102.75}, "sites": [["K", "4e", 0.3478, 0.1634, 0.6478], ["Cu", "2a", 0, 0, 0], ["H", "4e", 0.0078, 0.1859, 0.8714], ["H", "4e", 0.0765, 0.5979, 0.7562], ["H", "4e", 0.1181, 0.1293, 0.268], ["H", "4e", 0.3279, 0.0887, 0.2231], ["H", "4e", 0.3077, 0.5546, 0.3858], ["H", "4e", 0.3156, 0.6355, 0.5222], ["Se", "4e", 0.2638, 0.6373, 0.0739], ["O", "4e", 0.0194, 0.6781, 0.0855], ["O", "4e", 0.0325, 0.1107, 0.8391], ["O", "4e", 0.1875, 0.1221, 0.1827], ["O", "4e", 0.2555, 0.5718, 0.9148], ["O", "4e", 0.2779, 0.5596, 0.4879], ["O", "4e", 0.368, 0.5555, 0.2156], ["O", "4e", 0.4233, 0.7449, 0.0815]], "relaxed_in": "r²SCAN", "starting_structure": "a measured one from the Crystallography Open Database"}, "values": {"gap_slope_with_pressure_meV_per_GPa": -109, "gap_slope_with_log_volume_eV": 2.69, "least_direct_gap_slope_with_log_volume_eV": 2.74, "log_moment_slope_with_log_volume": null, "hydrostatic_bulk_modulus_GPa": 24.7}, "ground_state": {"method": "r²SCAN", "program": "dft", "energy_above_hull_meV_per_atom": 0, "band_gap_eV": 1.48, "magnetic_order": "ferromagnetic", "kind_of_order_is_decided_in_this_method": false}, "notes_on_the_results": {"notes": ["With 2% less and more volume (steps of 0.02 in ln V), and the shape and atoms relaxed, in the same magnetic order, the pressure changes by +0.52 and −0.47 GPa, which is a bulk modulus of 24.7 GPa. Each 1% of volume changes a by 0.44%, b by 0.29% and c by 0.23%, and the angles too.", "The r²SCAN gap changes by −52 meV when squeezed and by +56 meV when stretched, so dE/d ln V is 2.69 eV and dE/dP is −108.7 meV per GPa.", "The least direct gap changes by −53 meV when squeezed and by +56 meV when stretched, so its dE/d ln V is 2.74 eV and its dE/dP is −110.9 meV per GPa.", "The moments are too weak for a slope, at 0.035 μB per atom. From the squeezed cell to the stretched one, the integral of the spin density's size is 0.035, 0.035 and 0.035 μB per atom.", "The remaining notes are on the crystal's structure and ground state.", "The magnetic order is undecided, since the lowest states are too close to rank with confidence.", "Without a U, the gap in r²SCAN of a compound with moments on an open d shell can be several times too narrow."]}, "run_times": {"this_property": ["r²SCAN relaxation in a fixed cell, 9 runs (62 atoms, 63 k-points, spin-polarised): from 76 s (2 steps) to 4.2 min (6 steps) on 16 vCPUs, summing to 18 min.", "r²SCAN single point with band energies, 3 runs (62 atoms, 63 k-points, bands at 41 k-points, spin-polarised): 58 to 96 s each on 16 vCPUs (Intel Xeon), summing to 3.6 min.", "Together these used 5.9 vCPU-hours."]}}